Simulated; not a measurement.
{"formula": "Bi2(SO4)3", "space_group": "P2_1/c", "property": "Bader charges", "method": {"name": "r²SCAN, with Bader's analysis of the density", "program": "our DFT code", "known_error": "In our tests on over 100 crystals, our DFT code's and VASP's mean charges of an element differed by 0.01 e in the median, and by about 0.3 e at most, in perchlorates, where our DFT code's match a calculation with all the electrons."}, "notes": ["A Bader charge is not an oxidation state: in a salt it's usually smaller, and in an alloy it also counts how the atoms share the space.", "Our own script averages the atoms' charges, and gives any maximum of the density on a bond between two like atoms of a non-metal or metalloid to those atoms.", "The values leave out spin–orbit coupling.", "The remaining notes are on the crystal's structure and ground state.", "With spin–orbit coupling a gap in r²SCAN is usually too narrow, so it needn't be nearer the real one than the gap without."], "caution": "The crystal's structure or ground state is in some doubt; see the notes after the results.", "structure": {"cell": {"a": 8.811, "b": 9.437, "c": 14.479, "beta": 121.81}, "sites": [["Bi", "4e", 0.1481, 0.0274, 0.3824], ["Bi", "4e", 0.3449, 0.0406, 0.117], ["S", "4e", 0.0237, 0.6352, 0.6304], ["S", "4e", 0.2542, 0.1059, 0.6612], ["S", "4e", 0.4472, 0.7596, 0.9916], ["O", "4e", 0.0404, 0.7278, 0.1845], ["O", "4e", 0.127, 0.5251, 0.7158], ["O", "4e", 0.123, 0.0778, 0.6939], ["O", "4e", 0.0984, 0.6406, 0.5606], ["O", "4e", 0.1681, 0.0949, 0.9336], ["O", "4e", 0.161, 0.0997, 0.5411], ["O", "4e", 0.2633, 0.7052, 0.9425], ["O", "4e", 0.3282, 0.2517, 0.2004], ["O", "4e", 0.3971, -0.0018, 0.7087], ["O", "4e", 0.4249, 0.146, 0.4452], ["O", "4e", 0.4721, 0.6919, 0.4026], ["O", "4e", 0.4769, 0.6201, 0.5647]], "relaxed_in": "r²SCAN", "starting_structure": "a calculated one from the Alexandria database"}, "values": {"mean_charges_e": {"Bi": 2.23, "S": 4.09, "O": -1.39}, "mean_basin_volumes_Å3": {"Bi": 18.2, "S": 3.5, "O": 16.8}}, "ground_state": {"method": "r²SCAN", "program": "our DFT code", "energy_above_hull_meV_per_atom": 20, "magnetic_order": "none"}, "notes_on_the_results": {"notes": ["The basins leave out 3% of the cell, where the density is under 0.001 electrons per bohr³.", "The remaining notes are on the crystal's structure and ground state.", "The crystal's relaxation moved far from the starting structure.", "The crystal lies 20 meV per atom above another structure of this formula, one from the Materials Project in space group C2/c.", "The ground state's band edges weren't searched for again with spin–orbit coupling, so its gap with that may be too wide.", "Without spin–orbit coupling, a wide gap in r²SCAN of an oxide of Bi is typically within about 10% of the measured edge of absorption."]}, "run_times": {"this_property": ["Our DFT code, r²SCAN single point with Bader charges (68 atoms, 36 k-points): 60 s on 16 vCPUs (AMD EPYC)."]}}